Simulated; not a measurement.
{"formula": "CmAlH6", "space_group": "R-3m", "property": "relaxed structure and formation energy", "method": {"name": "r²SCAN", "program": "dft", "known_error": "On compounds of Pa to Cm in our tests, with or without rVV10, it missed over 50 measured formation enthalpies by 0.07 to 0.08 eV per atom and 147 volumes by 2.2% on average."}, "notes": ["DFT took every step of the relaxation. No distortion of lower symmetry was looked for, except any that an order of spins or orbitals brings, so the crystal may be unstable against one.", "The values with spin–orbit coupling rest on a further run, with no atom moved and the spins started along c. All the others leave it out. With Pa to Cm we haven't tested the coupling's effect on the formation energy against measurement, and it can differ much between functionals and between programs.", "The hull is built from a list of measured and predicted phases of these elements, in the same method. Most of those were relaxed by a learned potential and then loosely by DFT, which in a few left the potential's cell as it was.", "In our tests the cohesive energies of Th to Cm missed by up to 1 eV per atom.", "The density takes Cm's mass number as 247.", "The formation energy leaves out zero-point energy, which matters with so much hydrogen.", "Our list of phases has no other structure of this formula, so none was compared.", "Nearly all the compounds of Cm from which the hull is built are copies of like elements' compounds, so a missing competing phase is likelier than usual.", "Curium has no stable isotope, so this crystal is radioactive.", "Its gap is called direct or indirect in the zone of the magnetic cell, which is twice as large as the crystal's primitive cell and folds its bands.", "The gap in r²SCAN is typically 20 to 30% too narrow, by our tests.", "With spin–orbit coupling a gap in r²SCAN is usually too narrow, so it needn't be nearer the real one than the gap without.", "r²SCAN can choose the wrong magnetic order, or give one to a crystal that really has none."], "values": {"formation_energy_eV_per_atom": -0.334, "energy_above_hull_meV_per_atom": 4, "cohesive_energy_eV_per_atom": 3.01, "band_gap_eV": 2.5, "gap_is_direct": false, "least_direct_gap_eV": 2.81, "density_g_per_cm3": 6.57, "volume_Å3_per_atom": 8.85, "magnetic_order": "antiferromagnetic", "kind_of_order_is_decided_in_this_method": true, "net_moment_μB_per_formula_unit": 0.0, "formation_energy_with_spin_orbit_eV_per_atom": -0.327, "band_gap_with_spin_orbit_eV": 2.36, "dimensions_of_bonding": 3, "is_polar": false, "nearest_neighbours_Å": {"Al–H": 1.72, "Cm–H": 2.34}, "neighbours": {"Cm": "12 H (6 at 2.34 and 6 at 2.36 Å)", "Al": "6 H at 1.72 Å [AlH₆ octahedron, angles 84 to 96°]", "H": "1 Al at 1.72 Å and 2 Cm at 2.34 and 2.36 Å"}, "shortest_distances_of_other_pairs_Å": {"Cm–Al": 3.05}, "lowest_mixture_of_other_formulas": [{"formula": "AlH3", "space_group": "R-3c", "share_of_atoms": 0.5, "formation_energy_eV_per_atom": -0.068, "structure_is_from": "the Materials Project"}, {"formula": "CmH3", "space_group": "P-3c1", "share_of_atoms": 0.5, "formation_energy_eV_per_atom": -0.609, "structure_is_by_analogy": true}], "energy_above_that_mixture_meV_per_atom": 4}, "structure": {"cell": {"a": 6.339, "c": 6.102}, "sites": [["Cm", "3a", 0, 0, 0], ["Al", "3b", 0, 0, 0.5], ["H", "18h", 0.1205, 0.8795, 0.6791]], "relaxed_in": "r²SCAN", "before_relaxation": {"source": "a guess, made by putting other elements into another crystal's structure, with its cell estimated from like compounds, by learned potentials and a fit to DFT's volumes", "space_group": "R-3m", "cell": {"a": 6.377, "c": 6.078}, "sites": [["Cm", "3a", 0, 0, 0], ["Al", "3b", 0, 0, 0.5], ["H", "18h", 0.119, 0.881, 0.6766]]}}, "notes_on_the_results": {"notes": ["Through its 12 H, Cm shares faces with 2 Al, edges with 6 Cm, and corners with 6 Al. Through its 6 H, Al shares faces with 2 Cm, and corners with 6 Cm.", "The formation energy is relative to antiferromagnetic distorted double hcp Cm, fcc Al and H₂ molecules.", "The relaxed crystal is itself among the listed phases, one built by analogy with a form of NdAlH₆."]}, "run_times": {"relaxation_and_ground_state": ["r²SCAN single point, 10 runs (spin-polarised): from 7 s (8 atoms, 160 k-points, light settings) to 30 s (8 atoms, 686 k-points) on 4 vCPUs (Intel Xeon), summing to 2.7 min.", "r²SCAN single point (16 atoms, 7×7×7 k-mesh, spin-polarised): 7 s on 16 vCPUs (Intel Xeon).", "r²SCAN relaxation (8 atoms, 144 k-points, spin-polarised, 6 steps): 35 s on 4 vCPUs (Intel Xeon).", "r²SCAN single point with band energies, 2 runs (16 atoms, 7×7×7 k-mesh, spin-polarised): 8 s (bands at 45 k-points) and 13 s (bands at 51 k-points) on 16 vCPUs (Intel Xeon).", "r²SCAN single point with band energies (16 atoms, 50 k-points, bands at 9 k-points, spin-polarised): 12 s on 4 vCPUs (Intel Xeon).", "r²SCAN+SOC single point with band energies, 2 runs (16 atoms, 50 k-points): 21 s (bands at 9 k-points) and 57 s (with a search for the band edges over many further k-points) on 16 vCPUs (Intel Xeon).", "Together these used 42 vCPU-minutes."]}}